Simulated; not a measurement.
{"formula": "LaPtO3", "space_group": "Pbcm", "property": "surface energy and band edges", "of": {"face": "(1 0 0)", "termination": "LaO2, with O at 0.48 Å beneath it as cut"}, "method": {"name": "r²SCAN on a slab, with HSE06 for the band edges that are marked so", "program": "dft", "known_error": "Magnets with a gap are untested, and on ten faces of other crystals ionisation energies were on average 0.8 eV too low in r²SCAN and 0.4 eV off in HSE06, and up to 1.7 and 1.1 too low."}, "notes": ["The slab was started in the crystal's magnetic order, and no other was tried at the face.", "The band edges given are the crystal's own.", "The surface stress is rough: in our test on one face of a metal, it went from 0.8 to 1.9 N/m with the mesh and the thickness.", "The moments are sizes, for each element's outermost atoms, however deep those lie. Each is within a sphere whose radius is about 0.4 of its atom's shortest bond, so a change in that bond at the face changes the value by that alone.", "The cut breaks 10.8 La–O (2.43 Å) bonds per nm², for the two new faces together.", "The slab's atoms weren't shaken in DFT, so any distortion that orders the orbitals at the face may have been missed. In our tests with a U on six faces whose ions have a choice of orbitals, shaking lowered two surface energies, by 12 and 23%.", "The slab is bare and stoichiometric. A learned potential (PET-OMat) chose its cut and starting positions, from which r²SCAN relaxed it, with its middle held. A reconstruction may have been missed.", "The remaining notes are on the crystal's structure and ground state.", "With spin–orbit coupling a gap in r²SCAN is usually too narrow, so it needn't be nearer the real one than the gap without.", "r²SCAN can choose the wrong magnetic order, or give one to a crystal that really has none."], "caution": "Some of these results are doubtful; see the notes after them.", "structure": {"cell": {"a": 4.054, "b": 13.08, "c": 5.649}, "sites": [["La", "4d", 0.2364, 0.0814, 0.25], ["Pt", "4d", 0.4324, 0.8314, 0.25], ["O", "4c", 0.3603, 0.25, 0], ["O", "8e", 0.2441, 0.5791, 0.5085]], "relaxed_in": "r²SCAN", "starting_structure": "a calculated one from the Alexandria database", "slab": {"atoms": 100, "thickness_A": 20.3, "surface_cell": {"a": 5.65, "b": 13.08, "gamma": 90.0}}}, "values": {"surface_energy_J_per_m2": 0.78, "ionisation_energy_eV": 4.8, "electron_affinity_eV": 4.63, "ionisation_energy_hse06_eV": 5.5, "electron_affinity_hse06_eV": 4.49, "work_function_eV": 4.67, "gap_at_face_eV": 0.0, "tensile_surface_stress_averaged_over_directions_N_per_m": -0.2, "outer_atoms_move_out_from_slab_middle_A": {"O": -0.09, "La": -0.24}, "moment_within_spheres_of_topmost_atoms_μB": {"Pt": 0.51}, "their_moment_within_spheres_in_the_crystal_μB": {"Pt": 0.4}}, "ground_state": {"method": "r²SCAN", "program": "dft", "energy_above_hull_meV_per_atom": 54, "magnetic_order": "antiferromagnetic"}, "notes_on_the_results": {"notes": ["The slab has no gap. That may be because its faces have states of their own, but also because its d or f electrons have filled other orbitals than in the crystal, so all its values are doubtful.", "HSE06 was run on a mesh that is coarse for a slab with no gap, so its band edges are less sure.", "The values leave out spin–orbit coupling, which takes the crystal's gap from 0.17 to 0.00 eV, and can move both band edges. If it inverts the bands, the real face may have states that cross the gap.", "The remaining notes are on the crystal's structure and ground state.", "Without a U, the gap in r²SCAN of a compound with moments on an open d shell can be several times too narrow.", "The moments vanish in a run with spin–orbit coupling, so the magnetic order that is given may exist only without it."]}, "run_times": {"this_property": ["The learned potential PET-OMat, first guess at the structure, which DFT may not use (20 atoms): 13 s on 4 vCPUs (AMD EPYC).", "The learned potential PET-OMat, screening and relaxations of candidate slabs, 3 runs (at most 96 atoms): from 54 s (1 face) to 8.3 min (13 faces) on 16 vCPUs (AMD EPYC), summing to 11 min.", "r²SCAN relaxation in a fixed cell, 9 runs (spin-polarised, cell with vacuum): from 51 s (20 atoms, 63 k-points, 3 steps) to 7.6 min (100 atoms, 21 k-points, 5 steps) on 16 vCPUs (Intel Xeon), summing to 29 min.", "r²SCAN single point, 11 runs (spin-polarised): from 47 s (60 atoms, 8 k-points, cell with vacuum) to 21 min (100 atoms, 40 k-points, cell with vacuum) on 16 vCPUs, summing to 52 min.", "r²SCAN single point (20 atoms, 20 k-points, spin-polarised, cell with vacuum): 41 s on 4 vCPUs (Intel Xeon).", "HSE06 single point with band energies (20 atoms, 30 k-points, bands at 6 k-points, spin-polarised): 92 s on 16 vCPUs (AMD EPYC).", "r²SCAN single point with band energies (20 atoms, 30 k-points, bands at 1 k-point, spin-polarised): 26 s on 4 vCPUs (Intel Xeon).", "r²SCAN single point with band energies, 2 runs (spin-polarised): 10 s (20 atoms, 72 k-points, bands at 1 k-point) and 19 min (100 atoms, 40 k-points, bands at 18 k-points, cell with vacuum) on 16 vCPUs.", "HSE06 single point (60 atoms, 8 k-points, spin-polarised, cell with vacuum): 28 min on 32 vCPUs (Intel Xeon).", "HSE06 single point, 2 runs (spin-polarised, cell with vacuum): 2.3 min (20 atoms, 20 k-points) and 26 min (60 atoms, 8 k-points) on 16 vCPUs.", "Together these used 52 vCPU-hours.", "These runs were for 3 cuts of its faces together."]}}